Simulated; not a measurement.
{"material": "amorphous Zr₅₈Hf₂₃Sr₁₉ oxide", "family": "amorphous high-κ oxides", "design": {"base": "Zr", "second": "Sr", "second_percent": 19, "third": "Hf", "third_percent": 23, "fourth": null, "fourth_percent": 0, "nitrogen": 0}, "nominal_atomic_percent": {"Hf": 8.19, "O": 64.41, "Sr": 6.76, "Zr": 20.64}, "method": "One cell of this glass, which learned potentials quenched from the melt and DFT then relaxed. One cell's values scatter about the glass's. Springs kept the hot anions from pairing. So fast a quench leaves more disorder than a real glass has, and the composition may really crystallise or unmix. VASP then calculated the cells in r²SCAN+rVV10 at one k-point, without spin. A cell counts as relaxed if no force is over 0.15 eV/Å. A learned potential proposes how the ions follow a strain or a field, and directions in which it slides are pinned. That can leave one cell's modulus a fifth too high. The moduli are Voigt's averages, an upper bound. Neighbours are counted within 1.32 times the cation's usual distance to its three nearest anions, and their means are over the cations. The mean bond length averages each kind of bond's median. The formation energy is from the elements' crystals and molecules, whose runs had their own cutoff and k-meshes, with no correction. The electrons' responses are plain r²SCAN's. The spectrum is of independent electrons on a finer mesh, with the empty bands raised by HSE06's shift. Tauc's line is fitted where α is 30,000 to 200,000 per cm, and no gap is given where it ends well below the cells' lowest transitions. The index is at 633 nm, from ε∞ in a finite field, with that spectrum's dispersion.", "check_against_measurements": {"summary": "Against measurements on dense films and bulk glasses of oxides and oxynitrides, this method's mean error, and its root-mean-square error in a change, were: density 1% low and 5% (45 cases); Young's modulus 18% low and 21% (29 cases); index 1% high and 3% (34 cases); dielectric constant κ 3% low and 37% (76 cases); Tauc gap 13% low and 23% (31 cases, and 1 with no value). Over amorphous materials of all sorts, they were 1% high and 2% for 50 bond lengths, and 1% high and 13% for 53 coordination numbers. No formation energy or thermal conductivity was compared.", "properties": {"density": {"bar": "met", "least_change_taken_as_resolved": "12%"}, "Young's modulus": {"bar": "missed, with an error in a change of 21% (23% among films), against a bar of 11% and 64% for predicting no change", "least_change_taken_as_resolved": "26%"}, "refractive index": {"bar": "missed, with an error in a change of 4.1% among films, against a bar of 3.5% and 19% for predicting no change", "least_change_taken_as_resolved": "7%"}, "dielectric constant κ": {"bar": "missed, with an error in a change of 37% (45% among films), against a bar of 15% and 90% for predicting no change", "least_change_taken_as_resolved": "57%"}, "Tauc gap": {"bar": "missed, with an error in a change of 23%, against a bar of 9% and 39% for predicting no change", "least_change_taken_as_resolved": "26%"}, "mean bond length": {"bar": "missed, with an error in a change of 2.7% among films, against a bar of 2% and 22% for predicting no change", "least_change_taken_as_resolved": "4%"}, "mean coordination number": {"bar": "missed, with an error in a change of 13% (15% among films), against a bar of 10% and 69% for predicting no change", "least_change_taken_as_resolved": "17%"}}}, "known_limit": "In the comparison with measurements, five of nine films with much La or Zr had a calculated κ of 1.6 to 1.8 times the measured one, though two of LaLuO₃ had a third too little. So a rise in κ that comes from adding either may not be real.", "atoms_in_the_cell": {"Hf": 9, "O": 64, "Sr": 6, "Zr": 20}, "density_g_per_cm3": 6.174, "youngs_modulus_gpa": 100.602, "mean_coordination": 6.514, "mean_bond_length_angstrom": 2.224, "formation_energy_ev_per_atom": -3.625, "static_dielectric_constant": 19.134, "refractive_index": 2.063, "tauc_gap_ev": 5.2, "bulk_modulus_gpa": 96.963, "shear_modulus_gpa": 37.904, "electronic_dielectric_constant": 4.121, "hse06_gap_between_levels_at_gamma_ev": 5.149, "failures": [], "structure_from_the_learned_potential": {"cubic_cell_side_angstrom": 11.04, "positions_angstrom": {"Hf": [[3.266, 5.284, 1.541], [5.166, 0.079, 7.197], [3.204, 2.225, 2.048], [0.096, 5.146, 6.542], [7.151, 6.01, 5.236], [3.244, 5.206, 8.179], [0.423, 3.269, 2.806], [1.88, 7.752, 2.329], [1.348, 0.055, 0.277]], "O": [[11.015, 6.841, 5.272], [10.114, 2.785, 1.319], [8.783, 8.84, 9.452], [6.031, 8.378, 0.24], [10.356, 6.616, 7.817], [2.234, 5.96, 3.193], [6.817, 3.699, 5.233], [4.054, 7.248, 1.818], [0.435, 9.224, 6.78], [10.343, 5.07, 1.957], [0.834, 3.203, 6.553], [4.841, 0.858, 9.124], [1.852, 10.068, 9.638], [10.347, 4.216, 8.383], [10.761, 4.461, 4.414], [8.288, 5.263, 3.552], [6.642, 1.646, 7.595], [2.271, 2.898, 3.871], [4.525, 1.822, 6.059], [4.639, 3.752, 8.696], [7.128, 3.949, 8.714], [2.587, 8.787, 3.968], [10.914, 0.627, 7.392], [3.666, 4.183, 6.41], [7.841, 3.128, 0.055], [5.297, 2.774, 10.825], [3.515, 10.04, 6.992], [1.864, 5.91, 6.977], [10.925, 7.862, 2.525], [0.455, 1.61, 10.296], [6.866, 5.585, 1.033], [9.002, 9.88, 5.863], [5.746, 6.177, 3.811], [10.49, 1.975, 4.017], [9.073, 5.927, 10.303], [4.16, 5.484, 10.668], [6.021, 9.027, 3.078], [8.587, 7.6, 4.58], [4.082, 7.077, 8.258], [8.202, 10.523, 3.155], [1.365, 1.166, 2.166], [1.876, 6.705, 0.56], [3.099, 1.212, 0.25], [6.031, 7.937, 5.688], [9.218, 1.841, 9.128], [10.334, 10.713, 0.73], [6.204, 9.592, 8.05], [2.319, 1.519, 7.999], [2.101, 9.654, 1.501], [8.914, 4.881, 6.217], [7.984, 2.76, 2.997], [0.021, 10.256, 3.718], [5.876, 5.571, 6.787], [3.972, 0.637, 3.024], [1.675, 0.535, 5.392], [8.413, 8.094, 1.619], [4.418, 3.783, 2.228], [8.865, 1.61, 5.898], [2.039, 3.902, 9.222], [6.742, 6.478, 9.334], [7.58, 0.477, 10.718], [6.246, 10.852, 5.489], [7.987, 7.136, 7.12], [1.88, 3.769, 1.307]], "Sr": [[0.297, 5.153, 10.655], [6.038, 1.706, 4.018], [3.609, 6.802, 5.148], [8.493, 10.785, 8.068], [3.601, 8.106, 10.449], [5.987, 10.552, 1.231]], "Zr": [[7.221, 9.38, 4.679], [0.163, 2.378, 8.402], [1.711, 10.479, 7.636], [9.415, 1.467, 0.013], [2.122, 10.662, 3.58], [6.016, 7.281, 2.152], [5.722, 3.483, 6.896], [5.995, 4.747, 10.413], [5.993, 7.634, 7.711], [9.695, 9.581, 2.291], [7.98, 7.682, 10.681], [8.593, 5.51, 8.368], [2.572, 2.475, 5.807], [10.417, 0.387, 5.349], [10.035, 6.321, 3.57], [9.902, 8.034, 6.441], [3.457, 2.28, 9.594], [8.907, 3.243, 4.82], [8.419, 4.173, 1.688], [6.735, 1.953, 9.608]]}}, "structure_relaxed_by_dft": {"cubic_cell_side_angstrom": 11.024, "positions_angstrom": {"Hf": [[3.281, 5.35, 1.504], [5.135, 0.042, 7.235], [3.249, 2.303, 2.066], [0.095, 5.093, 6.554], [7.125, 5.979, 5.212], [3.277, 5.16, 8.176], [0.448, 3.285, 2.783], [1.905, 7.802, 2.304], [1.335, 0.103, 0.297]], "O": [[11.006, 6.816, 5.329], [10.126, 2.864, 1.257], [8.81, 8.737, 9.365], [6.008, 8.382, 0.155], [10.344, 6.522, 7.881], [2.257, 6.016, 3.179], [6.795, 3.689, 5.176], [4.054, 7.332, 1.761], [0.453, 9.088, 6.929], [10.376, 5.108, 1.972], [0.805, 3.158, 6.538], [4.848, 0.776, 9.197], [1.846, 10.112, 9.636], [10.298, 4.135, 8.388], [10.785, 4.459, 4.416], [8.308, 5.252, 3.554], [6.611, 1.602, 7.601], [2.292, 2.905, 3.869], [4.526, 1.753, 6.045], [4.638, 3.675, 8.659], [7.109, 3.906, 8.703], [2.626, 8.813, 3.951], [10.824, 0.606, 7.285], [3.665, 4.132, 6.396], [7.772, 3.184, 0.062], [5.24, 2.763, 10.819], [3.495, 9.966, 7.012], [1.866, 5.848, 6.999], [10.924, 7.874, 2.543], [0.434, 1.622, 10.274], [6.839, 5.658, 1.034], [8.992, 9.792, 5.943], [5.78, 6.291, 3.754], [10.476, 1.993, 3.982], [9.027, 5.86, 10.347], [4.139, 5.481, 10.589], [6.117, 9.23, 2.979], [8.575, 7.567, 4.591], [4.075, 7.051, 8.199], [8.461, 10.577, 3.451], [1.39, 1.224, 2.159], [1.859, 6.73, 0.538], [3.119, 1.218, 0.283], [6.028, 7.906, 5.694], [9.133, 1.786, 9.145], [10.312, 10.741, 0.768], [6.173, 9.542, 8.101], [2.303, 1.51, 7.978], [2.176, 9.69, 1.473], [8.91, 4.833, 6.216], [8.011, 2.788, 2.919], [0.113, 10.245, 3.676], [5.854, 5.525, 6.772], [4.028, 0.687, 2.987], [1.69, 0.509, 5.402], [8.372, 8.123, 1.616], [4.448, 3.878, 2.18], [8.705, 1.567, 5.743], [2.063, 3.884, 9.231], [6.734, 6.431, 9.325], [7.495, 0.505, 10.833], [6.262, 10.746, 5.58], [7.969, 7.051, 7.107], [1.909, 3.808, 1.31]], "Sr": [[0.307, 5.106, 10.642], [6.2, 1.528, 4.016], [3.558, 6.856, 5.193], [8.446, 10.736, 8.062], [3.518, 8.091, 10.337], [5.474, 10.631, 0.88]], "Zr": [[7.237, 9.316, 4.696], [0.11, 2.308, 8.366], [1.683, 10.45, 7.608], [9.353, 1.486, 0.063], [2.17, 10.7, 3.588], [6.033, 7.427, 2.111], [5.715, 3.433, 6.848], [5.999, 4.727, 10.431], [5.992, 7.592, 7.715], [9.698, 9.572, 2.31], [7.962, 7.657, 10.656], [8.569, 5.445, 8.374], [2.573, 2.445, 5.814], [10.274, 0.358, 5.227], [10.062, 6.327, 3.603], [9.88, 7.972, 6.538], [3.432, 2.263, 9.585], [8.892, 3.26, 4.754], [8.433, 4.266, 1.651], [6.717, 1.95, 9.609]]}}, "run_times": ["melt and quench on the learned potential PET-MAD-S 1.6 (with VASP's single points, to correct its pressure), 6 runs (99 to 101 atoms): 6,477 to 11,753 s each on 4 vCPUs (AMD EPYC).", "r²SCAN+rVV10 relaxation in VASP, 6 runs (99 to 101 atoms): 323 to 3,566 s each on 16 vCPUs (AMD EPYC, Intel Xeon).", "r²SCAN response to a field in VASP, 4 runs (99 to 101 atoms): 1,169 to 3,032 s each on 16 vCPUs (AMD EPYC, Intel Xeon).", "r²SCAN+rVV10 force constants in VASP, 4 runs (99 to 101 atoms): 620 to 1,246 s each on 16 vCPUs (AMD EPYC, Intel Xeon).", "r²SCAN+rVV10 elastic constants in VASP, 5 runs (99 to 101 atoms): 1,010 to 2,084 s each on 16 vCPUs (AMD EPYC, Intel Xeon).", "HSE06 levels in VASP, 4 runs (99 to 101 atoms): 384 to 724 s each on 16 vCPUs (AMD EPYC).", "r²SCAN optical spectrum in VASP, 4 runs (99 to 101 atoms): 517 to 1,488 s each on 16 vCPUs (AMD EPYC, Intel Xeon).", "r²SCAN+rVV10 elastic constants in VASP, with no result: 1,451 s on 16 vCPUs (Intel Xeon)."]}